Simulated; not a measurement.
{"material": "amorphous Ta₂O₅ on InP", "family": "amorphous insulators on silicon, germanium and other cubic channels", "design": {"channel": "InP", "host": "Ta", "guest": "Ta", "share": 0.1, "nitrogen": 0}, "what": "one periodic stack of amorphous Ta₂O₅ and InP(001), with two interfaces", "formula": "In48Ta38O107P40", "method": "A stack is periodic, with two abrupt interfaces on InP(001), and has no native oxide, interlayer, hydrogen or fixed charge. Both of the channel's faces end in In. The insulator has just enough extra anions to take the electrons of the faces' cut bonds. The insulator was melted and quenched between the faces by the learned potential PET-MAD, with every mass set to 25 u, under restraints that keep the channel whole, its back bonds free of anions, the anions apart and the film unpolarised. Then r²SCAN relaxed it for up to about eight steps at one k-point, with the channel's inner planes held, and lined up the two sides by the potentials at their atoms. The insulator's edges are medians over 6 cells of the glass alone, which PET-MAD quenched and r²SCAN relaxed. They are from PBE0 with 1/ε∞ of exact exchange, in one snapshot of PET-MAD's zero-point and 300 K vibrations. The channel's edges are HSE06's at r²SCAN's lattice, with the valence edge raised as spin–orbit coupling raises r²SCAN's. The code is our DFT code, but for the channel's lattice and spin–orbit shift and the glass's ε∞, which are VASP's.", "check_against_measurements": {"summary": "This method failed its check, against internal photoemission from one group on 12 channels and photoemission from seven groups on silicon. Between channels, a change in the insulator's conduction edge over the channel's valence edge was 0.68 eV off (root mean square), where 0.5 was allowed and predicting no change gives 0.70. A change of insulator was 0.69 eV off for electrons, against 0.64, and 0.87 for holes, against 0.92. Without silica, both were about twice as far off as predicting no change. Against internal photoemission, the conduction edges of insulators other than silica lay 0.5 eV too low on silicon, on average, and 0.5 eV too high on germanium. Barriers for holes were 0.7 eV too high on average, and Al₂O₃'s and HfO₂'s on silicon 0.9 to 2.3 eV too high. Nine of the alloy channels weren't compared, SiGe among them. The channel's gap, which the barrier for electrons subtracts, is unchecked, as are the density, the permittivity and the bonds.", "properties": {}}, "caveats": ["The potential feels no long-range field, and it sets where the ions near the interface end up, and so the interface's dipole. Melting eight pairs again in r²SCAN moved their mean barriers by up to 0.7 eV, and the standard errors leave that out.", "A stack has a gap if r²SCAN gives it over 0.3 eV at its one k-point. The others are averaged in, and the mean is unsound if they are the majority.", "By our own rule, a cell is partly crystallised if its cations' strongest Bragg peak is over half a perfect crystal's. Glassy ones have 0.15 to 0.4 of it, and some lie between.", "The hybrid's gaps of these glasses can miss those of real films by about 2 eV either way. Silica's is 9.9 eV against a measured 8.9 (Afanas'ev and Stesmans, 2000)."], "this_stack": {"electron_barrier_ev": 1.682, "hole_barrier_ev": 2.668, "r2scan_gap_at_one_k_point_ev": 1.653}, "mean_of_all_stacks": {"electron_barrier_ev": 1.889, "hole_barrier_ev": 2.46, "percent_with_a_gap": 100.0}, "partly_crystallised": false, "strongest_bragg_peak_of_the_cations": 0.2, "mean_atom_of_the_channel_faces": {"bonds_to_insulator_anions": 2.75, "bonds_to_insulator_cations": 0.125, "bonds_along_the_face": 0.0, "share_with_under_four_bonds": 0.0}, "largest_force_left_ev_angstrom": 0.12, "quench_ps": 13.8, "structure_from_learned_potential": {"lattice_angstrom": [[11.81, 0.0, 0.0], [0.0, 11.81, 0.0], [0.0, 0.0, 31.826]], "sites_fractional": [["In", 0.9871, 0.0262, 0.4719], ["In", 0.2264, 0.2499, 0.4554], ["In", 0.9775, 0.4904, 0.4651], ["In", 0.2337, 0.7314, 0.4603], ["In", 0.4608, 0.9543, 0.4632], ["In", 0.7521, 0.2554, 0.4584], ["In", 0.5193, 0.5307, 0.461], ["In", 0.7724, 0.7669, 0.4602], ["P", 0.1077, 0.3782, 0.4112], ["P", 0.3694, 0.1172, 0.4212], ["P", 0.1165, 0.8845, 0.4247], ["P", 0.3737, 0.6243, 0.4141], ["P", 0.6188, 0.377, 0.4174], ["P", 0.8698, 0.1204, 0.4144], ["P", 0.6211, 0.8732, 0.4189], ["P", 0.8827, 0.6306, 0.4142], ["In", 0.9938, 0.244, 0.3688], ["In", 0.2443, 0.9968, 0.3724], ["In", 0.0072, 0.7567, 0.3712], ["In", 0.2462, 0.495, 0.3701], ["In", 0.4961, 0.2454, 0.3724], ["In", 0.7449, 0.9964, 0.3704], ["In", 0.5014, 0.7495, 0.3697], ["In", 0.7502, 0.5029, 0.3716], ["P", 0.125, 0.125, 0.3247], ["P", 0.375, 0.375, 0.3247], ["P", 0.125, 0.625, 0.3247], ["P", 0.375, 0.875, 0.3247], ["P", 0.625, 0.125, 0.3247], ["P", 0.875, 0.375, 0.3247], ["P", 0.625, 0.625, 0.3247], ["P", 0.875, 0.875, 0.3247], ["In", 0.0, 0.0, 0.2783], ["In", 0.25, 0.25, 0.2783], ["In", 0.0, 0.5, 0.2783], ["In", 0.25, 0.75, 0.2783], ["In", 0.5, 0.0, 0.2783], ["In", 0.75, 0.25, 0.2783], ["In", 0.5, 0.5, 0.2783], ["In", 0.75, 0.75, 0.2783], ["P", 0.125, 0.375, 0.2319], ["P", 0.375, 0.125, 0.2319], ["P", 0.125, 0.875, 0.2319], ["P", 0.375, 0.625, 0.2319], ["P", 0.625, 0.375, 0.2319], ["P", 0.875, 0.125, 0.2319], ["P", 0.625, 0.875, 0.2319], ["P", 0.875, 0.625, 0.2319], ["In", 0.0, 0.25, 0.1855], ["In", 0.25, 0.0, 0.1855], ["In", 0.0, 0.75, 0.1855], ["In", 0.25, 0.5, 0.1855], ["In", 0.5, 0.25, 0.1855], ["In", 0.75, 0.0, 0.1855], ["In", 0.5, 0.75, 0.1855], ["In", 0.75, 0.5, 0.1855], ["P", 0.125, 0.125, 0.1392], ["P", 0.375, 0.375, 0.1392], ["P", 0.125, 0.625, 0.1392], ["P", 0.375, 0.875, 0.1392], ["P", 0.625, 0.125, 0.1392], ["P", 0.875, 0.375, 0.1392], ["P", 0.625, 0.625, 0.1392], ["P", 0.875, 0.875, 0.1392], ["In", 0.0012, 0.9974, 0.095], ["In", 0.2497, 0.2568, 0.0914], ["In", 0.0013, 0.4989, 0.0918], ["In", 0.2646, 0.7384, 0.094], ["In", 0.5132, 0.9897, 0.0948], ["In", 0.7527, 0.2452, 0.0923], ["In", 0.5056, 0.492, 0.089], ["In", 0.7537, 0.7449, 0.092], ["P", 0.1317, 0.3891, 0.0427], ["P", 0.3786, 0.1102, 0.053], ["P", 0.1176, 0.8518, 0.055], ["P", 0.3992, 0.6409, 0.0412], ["P", 0.6121, 0.3428, 0.0451], ["P", 0.8881, 0.1245, 0.0483], ["P", 0.6522, 0.8866, 0.0449], ["P", 0.8684, 0.6127, 0.0426], ["In", 0.014, 0.242, 0.999], ["In", 0.2309, 0.9909, 0.0172], ["In", 0.9863, 0.7536, 0.0005], ["In", 0.2412, 0.547, 0.0005], ["In", 0.5144, 0.1573, 0.9948], ["In", 0.8012, 0.9894, 0.9919], ["In", 0.5329, 0.7828, 0.992], ["In", 0.754, 0.4573, 0.0033], ["O", 0.1501, 0.4104, 0.8485], ["O", 0.29, 0.8828, 0.7459], ["O", 0.493, 0.3292, 0.7401], ["O", 0.05, 0.6374, 0.8529], ["O", 0.5022, 0.0835, 0.605], ["O", 0.7901, 0.2836, 0.8147], ["O", 0.1033, 0.2807, 0.9377], ["O", 0.9664, 0.9179, 0.9776], ["O", 0.6766, 0.1559, 0.969], ["O", 0.0636, 0.4743, 0.609], ["O", 0.5108, 0.3287, 0.9007], ["Ta", 0.7376, 0.3672, 0.5906], ["Ta", 0.8339, 0.1293, 0.8296], ["O", 0.2854, 0.6405, 0.5216], ["O", 0.8801, 0.5937, 0.6598], ["Ta", 0.0483, 0.8851, 0.6335], ["O", 0.401, 0.1515, 0.944], ["Ta", 0.6158, 0.475, 0.9038], ["O", 0.4813, 0.2323, 0.5491], ["O", 0.3161, 0.2628, 0.6187], ["O", 0.8075, 0.9124, 0.9254], ["O", 0.0734, 0.95, 0.7615], ["O", 0.6615, 0.2305, 0.5901], ["O", 0.1629, 0.1354, 0.9886], ["O", 0.5831, 0.6671, 0.6267], ["Ta", 0.2822, 0.5429, 0.7206], ["O", 0.677, 0.7408, 0.9572], ["Ta", 0.4451, 0.9358, 0.7381], ["O", 0.4369, 0.0941, 0.7536], ["O", 0.99, 0.2098, 0.838], ["O", 0.515, 0.9729, 0.9686], ["O", 0.9663, 0.9186, 0.5835], ["Ta", 0.0944, 0.2991, 0.8121], ["Ta", 0.5825, 0.9466, 0.844], ["O", 0.2674, 0.9722, 0.9523], ["O", 0.0092, 0.7401, 0.7731], ["O", 0.3892, 0.6199, 0.5897], ["O", 0.5055, 0.9965, 0.5217], ["O", 0.2868, 0.2067, 0.7113], ["O", 0.1969, 0.9357, 0.6245], ["O", 0.0942, 0.0698, 0.9052], ["Ta", 0.7324, 0.5767, 0.5275], ["O", 0.9169, 0.6969, 0.9311], ["O", 0.6102, 0.9681, 0.7231], ["O", 0.8963, 0.3289, 0.4852], ["O", 0.2753, 0.2692, 0.8932], ["O", 0.5419, 0.2542, 0.6654], ["O", 0.0604, 0.843, 0.9032], ["O", 0.0975, 0.8081, 0.6899], ["O", 0.4932, 0.9171, 0.7973], ["Ta", 0.7415, 0.6696, 0.6368], ["O", 0.8794, 0.32, 0.573], ["Ta", 0.1788, 0.343, 0.6086], ["Ta", 0.4156, 0.7167, 0.5428], ["O", 0.2162, 0.6637, 0.7541], ["O", 0.5274, 0.0656, 0.8816], ["O", 0.1322, 0.6753, 0.9703], ["Ta", 0.4002, 0.7075, 0.8872], ["O", 0.5344, 0.6283, 0.5228], ["O", 0.0986, 0.1712, 0.4902], ["Ta", 0.348, 0.8755, 0.6352], ["O", 0.2459, 0.681, 0.8918], ["O", 0.4777, 0.5773, 0.902], ["Ta", 0.1444, 0.2705, 0.7194], ["Ta", 0.0333, 0.5886, 0.646], ["O", 0.4188, 0.5787, 0.7475], ["O", 0.6856, 0.4227, 0.5346], ["O", 0.0394, 0.3498, 0.7611], ["Ta", 0.7626, 0.7485, 0.9092], ["Ta", 0.4278, 0.2102, 0.88], ["O", 0.129, 0.3348, 0.6666], ["O", 0.1293, 0.5877, 0.4764], ["O", 0.8515, 0.7605, 0.85], ["O", 0.6684, 0.161, 0.5008], ["O", 0.7424, 0.7512, 0.5311], ["Ta", 0.41, 0.9664, 0.9238], ["Ta", 0.8236, 0.8837, 0.555], ["O", 0.739, 0.3655, 0.911], ["Ta", 0.7316, 0.4262, 0.7982], ["O", 0.3152, 0.4016, 0.4824], ["O", 0.4183, 0.9574, 0.6777], ["Ta", 0.963, 0.9711, 0.9136], ["O", 0.7193, 0.7326, 0.6915], ["O", 0.6717, 0.7706, 0.785], ["Ta", 0.3822, 0.238, 0.7611], ["Ta", 0.1465, 0.804, 0.744], ["O", 0.2092, 0.2175, 0.7856], ["Ta", 0.5905, 0.1068, 0.5467], ["O", 0.8578, 0.5279, 0.8053], ["O", 0.628, 0.4993, 0.9614], ["O", 0.7186, 0.3629, 0.7419], ["O", 0.3269, 0.7445, 0.6598], ["Ta", 0.7839, 0.2283, 0.9357], ["O", 0.0515, 0.7261, 0.6171], ["Ta", 0.169, 0.4048, 0.9103], ["O", 0.8807, 0.5606, 0.5157], ["O", 0.4187, 0.2396, 0.8218], ["Ta", 0.6199, 0.3683, 0.6955], ["O", 0.522, 0.4159, 0.6056], ["O", 0.4191, 0.8402, 0.5831], ["O", 0.2787, 0.4645, 0.9447], ["O", 0.4291, 0.8722, 0.8731], ["Ta", 0.9595, 0.0175, 0.7318], ["O", 0.1308, 0.5642, 0.6898], ["O", 0.4535, 0.6833, 0.8284], ["O", 0.2548, 0.4414, 0.5704], ["O", 0.8783, 0.891, 0.4972], ["O", 0.3771, 0.8148, 0.4922], ["O", 0.7982, 0.7903, 0.6079], ["O", 0.0606, 0.5145, 0.9189], ["O", 0.3444, 0.5047, 0.6664], ["Ta", 0.2177, 0.4866, 0.5144], ["Ta", 0.9338, 0.6675, 0.8172], ["O", 0.7015, 0.0285, 0.8193], ["O", 0.5124, 0.7792, 0.7325], ["O", 0.6463, 0.8281, 0.8737], ["O", 0.2555, 0.4034, 0.7444], ["O", 0.9161, 0.0074, 0.8586], ["O", 0.3148, 0.0672, 0.8847], ["O", 0.6367, 0.5533, 0.7731], ["O", 0.9663, 0.9776, 0.6697], ["O", 0.4164, 0.7892, 0.9415], ["O", 0.9078, 0.1179, 0.9459], ["Ta", 0.697, 0.8418, 0.7337], ["O", 0.0964, 0.2434, 0.5775], ["Ta", 0.0787, 0.6829, 0.9122], ["O", 0.7339, 0.3772, 0.6512], ["Ta", 0.2149, 0.1382, 0.9299], ["O", 0.8441, 0.9004, 0.7346], ["Ta", 0.4716, 0.5451, 0.6323], ["O", 0.568, 0.5118, 0.6835], ["O", 0.8644, 0.3285, 0.9769], ["Ta", 0.5308, 0.6659, 0.7773], ["O", 0.7653, 0.1582, 0.8829], ["O", 0.0467, 0.1493, 0.7129], ["O", 0.9177, 0.1133, 0.5262], ["O", 0.0853, 0.3968, 0.5147], ["Ta", 0.4747, 0.2363, 0.6098], ["O", 0.7197, 0.9935, 0.5629], ["O", 0.75, 0.5513, 0.5921], ["O", 0.7133, 0.6014, 0.8902], ["O", 0.6276, 0.4346, 0.8408], ["O", 0.6871, 0.5926, 0.4694], ["Ta", 0.9832, 0.2533, 0.5294], ["O", 0.8793, 0.1035, 0.7702]]}, "structure_after_r2scan": {"lattice_angstrom": [[11.81, 0.0, 0.0], [0.0, 11.81, 0.0], [0.0, 0.0, 31.826]], "sites_fractional": [["In", 0.9927, 0.0301, 0.4726], ["In", 0.23, 0.2569, 0.4576], ["In", 0.981, 0.493, 0.4639], ["In", 0.2337, 0.7341, 0.4601], ["In", 0.4614, 0.9601, 0.4628], ["In", 0.7605, 0.2634, 0.4539], ["In", 0.5199, 0.5375, 0.464], ["In", 0.7734, 0.7709, 0.4612], ["P", 0.1103, 0.3793, 0.4115], ["P", 0.3699, 0.1226, 0.4218], ["P", 0.1167, 0.8876, 0.4249], ["P", 0.3748, 0.6252, 0.415], ["P", 0.6167, 0.3832, 0.418], ["P", 0.8734, 0.1192, 0.4143], ["P", 0.6218, 0.875, 0.4192], ["P", 0.8817, 0.6337, 0.4146], ["In", 0.9963, 0.245, 0.3685], ["In", 0.2459, 0.999, 0.3726], ["In", 0.0078, 0.758, 0.3712], ["In", 0.2483, 0.4967, 0.3701], ["In", 0.4979, 0.2478, 0.3723], ["In", 0.7453, 0.9963, 0.3702], ["In", 0.5022, 0.7499, 0.37], ["In", 0.7509, 0.5051, 0.3714], ["P", 0.125, 0.125, 0.3247], ["P", 0.375, 0.375, 0.3247], ["P", 0.125, 0.625, 0.3247], ["P", 0.375, 0.875, 0.3247], ["P", 0.625, 0.125, 0.3247], ["P", 0.875, 0.375, 0.3247], ["P", 0.625, 0.625, 0.3247], ["P", 0.875, 0.875, 0.3247], ["In", 0.0, 0.0, 0.2783], ["In", 0.25, 0.25, 0.2783], ["In", 0.0, 0.5, 0.2783], ["In", 0.25, 0.75, 0.2783], ["In", 0.5, 0.0, 0.2783], ["In", 0.75, 0.25, 0.2783], ["In", 0.5, 0.5, 0.2783], ["In", 0.75, 0.75, 0.2783], ["P", 0.125, 0.375, 0.2319], ["P", 0.375, 0.125, 0.2319], ["P", 0.125, 0.875, 0.2319], ["P", 0.375, 0.625, 0.2319], ["P", 0.625, 0.375, 0.2319], ["P", 0.875, 0.125, 0.2319], ["P", 0.625, 0.875, 0.2319], ["P", 0.875, 0.625, 0.2319], ["In", 0.0, 0.25, 0.1855], ["In", 0.25, 0.0, 0.1855], ["In", 0.0, 0.75, 0.1855], ["In", 0.25, 0.5, 0.1855], ["In", 0.5, 0.25, 0.1855], ["In", 0.75, 0.0, 0.1855], ["In", 0.5, 0.75, 0.1855], ["In", 0.75, 0.5, 0.1855], ["P", 0.125, 0.125, 0.1392], ["P", 0.375, 0.375, 0.1392], ["P", 0.125, 0.625, 0.1392], ["P", 0.375, 0.875, 0.1392], ["P", 0.625, 0.125, 0.1392], ["P", 0.875, 0.375, 0.1392], ["P", 0.625, 0.625, 0.1392], ["P", 0.875, 0.875, 0.1392], ["In", 0.9953, 0.0028, 0.0945], ["In", 0.2476, 0.2592, 0.0923], ["In", 0.9956, 0.5041, 0.0919], ["In", 0.2583, 0.7447, 0.0942], ["In", 0.5101, 0.9907, 0.0945], ["In", 0.752, 0.246, 0.0914], ["In", 0.4994, 0.4955, 0.09], ["In", 0.7485, 0.7512, 0.0918], ["P", 0.1295, 0.3942, 0.0448], ["P", 0.3815, 0.1213, 0.0544], ["P", 0.1151, 0.8605, 0.0539], ["P", 0.389, 0.6393, 0.0427], ["P", 0.6111, 0.3534, 0.0444], ["P", 0.8759, 0.1194, 0.0462], ["P", 0.63, 0.875, 0.0435], ["P", 0.8647, 0.6214, 0.0419], ["In", 0.0115, 0.2486, 0.0036], ["In", 0.2343, 0.0029, 0.0199], ["In", 0.9785, 0.7677, 0.0005], ["In", 0.2272, 0.5559, 0.0019], ["In", 0.5184, 0.1849, 0.9972], ["In", 0.7627, 0.9825, 0.9905], ["In", 0.5407, 0.7303, 0.9897], ["In", 0.74, 0.4786, 0.0005], ["O", 0.156, 0.4367, 0.849], ["O", 0.2949, 0.8865, 0.7589], ["O", 0.4908, 0.3362, 0.741], ["O", 0.0462, 0.6636, 0.8524], ["O", 0.4683, 0.0688, 0.6177], ["O", 0.7838, 0.3016, 0.8095], ["O", 0.105, 0.3009, 0.9419], ["O", 0.9479, 0.933, 0.9791], ["O", 0.6883, 0.162, 0.9727], ["O", 0.0577, 0.4782, 0.6136], ["O", 0.4985, 0.3631, 0.9038], ["Ta", 0.7349, 0.3723, 0.5912], ["Ta", 0.8372, 0.1557, 0.8337], ["O", 0.2823, 0.6509, 0.5218], ["O", 0.8711, 0.5972, 0.6662], ["Ta", 0.0656, 0.8879, 0.6356], ["O", 0.3994, 0.1825, 0.9476], ["Ta", 0.6027, 0.5029, 0.9092], ["O", 0.4792, 0.212, 0.5541], ["O", 0.313, 0.2669, 0.6206], ["O", 0.8013, 0.9434, 0.9231], ["O", 0.072, 0.9633, 0.7607], ["O", 0.6527, 0.2338, 0.5944], ["O", 0.1613, 0.147, 0.9915], ["O", 0.5905, 0.6565, 0.6228], ["Ta", 0.2734, 0.5541, 0.7262], ["O", 0.6945, 0.7825, 0.9605], ["Ta", 0.4376, 0.9577, 0.7395], ["O", 0.4276, 0.107, 0.7636], ["O", 0.9882, 0.2474, 0.8416], ["O", 0.527, 0.0097, 0.9689], ["O", 0.976, 0.9158, 0.5855], ["Ta", 0.0964, 0.3252, 0.8138], ["Ta", 0.5824, 0.9732, 0.8474], ["O", 0.2756, 0.992, 0.9556], ["O", 0.0021, 0.7607, 0.772], ["O", 0.3824, 0.6395, 0.5906], ["O", 0.5341, 0.0038, 0.5178], ["O", 0.282, 0.2126, 0.7156], ["O", 0.2104, 0.94, 0.621], ["O", 0.0991, 0.086, 0.9078], ["Ta", 0.7382, 0.5834, 0.5288], ["O", 0.9143, 0.719, 0.9308], ["O", 0.5942, 0.9852, 0.7183], ["O", 0.8999, 0.332, 0.4855], ["O", 0.2683, 0.2901, 0.8942], ["O", 0.5406, 0.2561, 0.6677], ["O", 0.0575, 0.8657, 0.9073], ["O", 0.1348, 0.8212, 0.6917], ["O", 0.5191, 0.9317, 0.7976], ["Ta", 0.7438, 0.6717, 0.6365], ["O", 0.8736, 0.3197, 0.5737], ["Ta", 0.1765, 0.3506, 0.6106], ["Ta", 0.4136, 0.7321, 0.5426], ["O", 0.2034, 0.6693, 0.76], ["O", 0.5274, 0.0984, 0.884], ["O", 0.126, 0.6896, 0.9705], ["Ta", 0.3978, 0.7392, 0.8884], ["O", 0.5341, 0.644, 0.5238], ["O", 0.102, 0.1767, 0.4919], ["Ta", 0.3729, 0.9233, 0.6311], ["O", 0.2435, 0.7145, 0.8929], ["O", 0.4701, 0.6032, 0.9014], ["Ta", 0.1395, 0.278, 0.7221], ["Ta", 0.0246, 0.5884, 0.652], ["O", 0.4095, 0.6021, 0.7496], ["O", 0.675, 0.4323, 0.5387], ["O", 0.0417, 0.369, 0.7611], ["Ta", 0.7658, 0.7739, 0.909], ["Ta", 0.4231, 0.2367, 0.8829], ["O", 0.1349, 0.3445, 0.6695], ["O", 0.1284, 0.5908, 0.4773], ["O", 0.8486, 0.7842, 0.8495], ["O", 0.6832, 0.183, 0.503], ["O", 0.7519, 0.7549, 0.5314], ["Ta", 0.418, 0.9944, 0.9281], ["Ta", 0.8338, 0.8898, 0.5566], ["O", 0.7048, 0.3973, 0.9381], ["Ta", 0.7284, 0.4472, 0.801], ["O", 0.3168, 0.4081, 0.4857], ["O", 0.3755, 0.9931, 0.6874], ["Ta", 0.9616, 0.9971, 0.9201], ["O", 0.7098, 0.7583, 0.6862], ["O", 0.6792, 0.7637, 0.7785], ["Ta", 0.3758, 0.2547, 0.7649], ["Ta", 0.1524, 0.8182, 0.7483], ["O", 0.2021, 0.2289, 0.7887], ["Ta", 0.6103, 0.1154, 0.5452], ["O", 0.8531, 0.5479, 0.805], ["O", 0.5977, 0.5646, 0.9687], ["O", 0.7121, 0.3986, 0.7413], ["O", 0.3961, 0.7896, 0.6537], ["Ta", 0.79, 0.2518, 0.943], ["O", 0.0508, 0.7273, 0.6252], ["Ta", 0.1629, 0.4247, 0.9113], ["O", 0.8834, 0.5596, 0.5154], ["O", 0.4126, 0.2704, 0.8249], ["Ta", 0.6106, 0.383, 0.6969], ["O", 0.492, 0.422, 0.6106], ["O", 0.4223, 0.8641, 0.5759], ["O", 0.2728, 0.4887, 0.9441], ["O", 0.4316, 0.9032, 0.8751], ["Ta", 0.955, 0.0308, 0.7336], ["O", 0.1164, 0.5666, 0.6973], ["O", 0.4456, 0.7155, 0.8291], ["O", 0.2499, 0.4529, 0.5737], ["O", 0.8825, 0.8958, 0.4986], ["O", 0.3734, 0.8249, 0.4907], ["O", 0.8016, 0.7904, 0.6066], ["O", 0.0544, 0.536, 0.9177], ["O", 0.3287, 0.539, 0.6699], ["Ta", 0.2181, 0.495, 0.5165], ["Ta", 0.929, 0.6899, 0.8165], ["O", 0.7032, 0.0629, 0.8267], ["O", 0.5075, 0.7988, 0.734], ["O", 0.6459, 0.8486, 0.8732], ["O", 0.2626, 0.4095, 0.7489], ["O", 0.9144, 0.0405, 0.8643], ["O", 0.3185, 0.093, 0.8885], ["O", 0.6065, 0.5547, 0.7848], ["O", 0.9817, 0.9745, 0.6722], ["O", 0.4311, 0.8093, 0.9428], ["O", 0.9153, 0.1445, 0.948], ["Ta", 0.6826, 0.8571, 0.7305], ["O", 0.0928, 0.2508, 0.5801], ["Ta", 0.0786, 0.7062, 0.9121], ["O", 0.7218, 0.3913, 0.651], ["Ta", 0.214, 0.1599, 0.9333], ["O", 0.8252, 0.9302, 0.733], ["Ta", 0.4583, 0.5603, 0.6335], ["O", 0.5522, 0.5241, 0.6864], ["O", 0.8737, 0.3501, 0.981], ["Ta", 0.5241, 0.6865, 0.7798], ["O", 0.7801, 0.223, 0.8856], ["O", 0.0352, 0.1638, 0.7126], ["O", 0.9239, 0.1159, 0.5273], ["O", 0.0878, 0.4008, 0.516], ["Ta", 0.4695, 0.2283, 0.6148], ["O", 0.73, 0.0022, 0.5663], ["O", 0.7685, 0.5528, 0.5925], ["O", 0.7057, 0.6277, 0.8971], ["O", 0.6555, 0.4512, 0.8537], ["O", 0.6879, 0.5961, 0.4716], ["Ta", 0.9853, 0.2581, 0.5302], ["O", 0.8926, 0.1149, 0.777]]}, "definitions": "The barrier for holes is the channel's valence edge less the insulator's, and that for electrons is the insulator's conduction edge less the channel's. By our own rule, the glass's valence edge passes over one filled level for every 20 anions, which in oxides usually puts it 0.2 to 0.7 eV under the highest, and with nitrogen can put it further. Its conduction edge passes over up to as many empty levels that are spread over fewer than ten atoms.", "run_times": ["r²SCAN and HSE06 on the channel's crystal in our DFT code (8 atoms): 28 s on 16 vCPUs (AMD EPYC).", "melt, quench and vibrations of the glass with PET-MAD, 6 runs (98 atoms): 900 to 1,981 s each on 4 vCPUs (AMD EPYC, Intel Xeon).", "r²SCAN relaxation of the glass in our DFT code, 6 runs (98 atoms): 135 to 507 s each on 16 vCPUs (AMD EPYC, Intel Xeon).", "levels of the glass in our DFT code, once with HSE06 and twice with dielectric-dependent PBE0, 6 runs (98 atoms): 205 to 414 s each on 16 vCPUs (AMD EPYC).", "melt and quench of the insulator on the channel with PET-MAD, 10 runs (233 atoms): 892 to 2,651 s each on 16 vCPUs (AMD EPYC, Intel Xeon).", "r²SCAN relaxation of the stack in our DFT code, 10 runs (233 atoms): 179 to 417 s each on 16 vCPUs (AMD EPYC, Intel Xeon)."]}